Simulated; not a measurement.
{"formula": "In3ZrS6", "space_group": "P2_1/m", "property": "Bader charges", "method": {"name": "r²SCAN, with Bader's analysis of the density", "program": "our DFT code", "known_error": "In our tests on over 100 crystals, our DFT code's and VASP's mean charges of an element differed by 0.01 e in the median, and by about 0.3 e at most, in perchlorates, where our DFT code's match a calculation with all the electrons."}, "notes": ["Sites are numbered by element in the order of the structure's list, and are given only where an element's atoms differ by 0.05 e or more.", "A Bader charge is not an oxidation state: in a salt it's usually smaller, and in an alloy it also counts how the atoms share the space.", "Our own script averages the atoms' charges, and gives any maximum of the density on a bond between two like atoms of a non-metal or metalloid to those atoms.", "Electrons between the atoms, as in an electride, count as an atom's unless the density has a maximum there."], "caution": "The crystal's structure or ground state is in some doubt; see the notes after the results.", "structure": {"cell": {"a": 11.398, "b": 3.765, "c": 12.12, "beta": 114.79}, "sites": [["In", "2e", 0.0776, 0.25, 0.4437], ["In", "2e", 0.6089, 0.25, 0.2946], ["In", "2e", 0.7892, 0.25, 0.7902], ["Zr", "2e", 0.3151, 0.25, 0.9794], ["S", "2e", 0.3225, 0.25, 0.552], ["S", "2e", 0.3612, 0.25, 0.2426], ["S", "2e", 0.5064, 0.25, 0.8997], ["S", "2e", 0.7572, 0.25, 0.1939], ["S", "2e", 0.8493, 0.25, 0.0093], ["S", "2e", 0.9486, 0.25, 0.7057]], "relaxed_in": "r²SCAN", "starting_structure": "a calculated one from the Alexandria database"}, "values": {"mean_charges_e": {"In": 1.23, "Zr": 2.17, "S": -0.97}, "charges_of_unlike_sites_e": {"In1": 0.93, "In2": 1.42, "In3": 1.33, "S1": -0.92, "S2": -0.98, "S3": -1.11, "S4": -0.98, "S5": -0.98, "S6": -0.88}, "mean_basin_volumes_Å3": {"In": 19.2, "Zr": 12.9, "S": 27.3}}, "ground_state": {"method": "r²SCAN", "program": "our DFT code", "energy_above_hull_meV_per_atom": 105, "magnetic_order": "none"}, "notes_on_the_results": {"notes": ["The remaining notes are on the crystal's structure and ground state.", "The ground state's bands, in r²SCAN, touch or overlap only slightly, and that functional can close a real gap."]}, "run_times": {"this_property": ["Our DFT code, r²SCAN single point with Bader charges (20 atoms, 192 k-points): 26 s on 16 vCPUs (AMD EPYC)."]}}